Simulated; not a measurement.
{"formula": "Gd2BiO2", "space_group": "I4/mmm", "property": "surface energy and work function", "of": {"face": "(1 0 1)", "termination": "half a plane of Bi, with O at 0.94 Å beneath it as cut"}, "method": {"name": "r²SCAN on a slab", "program": "dft", "known_error": "In our r²SCAN tests on four faces of Fe and Ni, work functions were 0.25 to 1.0 eV too low, and Fe's mean surface energy matched measurement; other magnets' are untested."}, "notes": ["The slab was started in the crystal's magnetic order, and no other was tried at the face.", "The surface stress is rough: in our test on one face of a metal, it went from 0.8 to 1.9 N/m with the mesh and the thickness.", "The moments are sizes, for each element's outermost atoms, however deep those lie. Each is within a sphere whose radius is about 0.4 of its atom's shortest bond, so a change in that bond at the face changes the value by that alone.", "The cut leaves half of one plane on each side, and a face that ends in a whole plane can have very different values.", "The cut breaks 14.4 Gd–Bi (3.58 Å), 7.2 Gd–Gd (3.58 Å) and 7.2 Gd–O (2.26 Å) bonds per nm², for the two new faces together.", "The slab is bare and stoichiometric. A learned potential (PET-OMat, with Tb for Gd) chose its cut and starting positions, from which r²SCAN relaxed it. A reconstruction may have been missed, and no other thickness was tried.", "The values leave out spin–orbit coupling.", "The remaining notes are on the crystal's structure and ground state.", "Without a U, r²SCAN can turn an insulating oxide or halide with moments into a metal.", "r²SCAN can choose the wrong magnetic order in a metal."], "values": {"surface_energy_J_per_m2": 0.83, "work_function_eV": 3.44, "tensile_surface_stress_averaged_over_directions_N_per_m": 0.0, "outer_atoms_move_out_from_slab_middle_A": {"Bi": -0.72}, "moment_within_spheres_of_topmost_atoms_μB": {"Gd": 6.81}, "their_moment_within_spheres_in_the_crystal_μB": {"Gd": 6.85}}, "structure": {"cell": {"a": 3.909, "c": 13.64}, "sites": [["Gd", "4e", 0, 0, 0.3335], ["Bi", "2a", 0, 0, 0], ["O", "4d", 0, 0.5, 0.25]], "relaxed_in": "r²SCAN", "starting_structure": "a calculated one from the Materials Project", "slab": {"atoms": 30, "thickness_A": 11.3, "surface_cell": {"a": 7.36, "b": 7.82, "gamma": 74.6}}}, "ground_state": {"method": "r²SCAN", "program": "dft", "energy_above_hull_meV_per_atom": 0, "magnetic_order": "antiferromagnetic"}, "notes_on_the_results": {"notes": ["Another cut of this face gives 0.97 J/m²."]}, "run_times": {"this_property": ["The learned potential PET-OMat, first guess at the structure, which DFT may not use (10 atoms): 11 s on 4 vCPUs (AMD EPYC).", "The learned potential PET-OMat, screening and relaxations of candidate slabs, 3 runs (at most 96 atoms): from 52 s (1 face) to 2.8 min (12 faces) on 16 vCPUs, summing to 5.0 min.", "r²SCAN relaxation in a fixed cell, 5 runs (spin-polarised, cell with vacuum): from 7.7 min (30 atoms, 25 k-points, 6 steps) to 14 min (40 atoms, 25 k-points, 4 steps) on 16 vCPUs (AMD EPYC), summing to 49 min.", "r²SCAN single point, 9 runs (spin-polarised): from 1.9 min (10 atoms, 10×10×10 k-mesh) to 13 min (40 atoms, 49 k-points, cell with vacuum) on 16 vCPUs, summing to 55 min.", "Together these used 29 vCPU-hours.", "These runs were for 5 cuts of its faces together."]}}